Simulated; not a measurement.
{"formula": "Ca2GaVO6", "space_group": "P2_1/c", "property": "refractive index and optical absorption", "method": {"name": "r²SCAN by independent particles, moved to HSE06's gap, without excitons, local fields, phonons or spin–orbit coupling", "program": "dft", "known_error": "In our tests on 54 crystals with direct gaps over 1.2 eV, it missed the refractive index measured below the gap by 3% on average, while Abbe numbers were about a quarter too high, and absorption near the edge was often only half the measured."}, "notes": ["The onsets share the error of HSE06's gap. In our tests on 25 oxides of early transition metals to which it gave 2 to 4 eV, HSE06 missed the measured gap, mostly an edge of absorption, by 0.4 eV on average, and was usually too wide.", "Coordinates of k are in the reciprocal axes of the conventional cell.", "The remaining notes are on the crystal's structure and ground state.", "In our tests on thirteen oxides of pentavalent V, the gap in r²SCAN was from 13% narrower than the measured one to 30% wider, and more often wider."], "structure": {"cell": {"a": 5.296, "b": 5.364, "c": 9.187, "beta": 125.14}, "sites": [["Ca", "4e", 0.2575, 0.0406, 0.7494], ["Ga", "2a", 0, 0, 0], ["V", "2d", 0.5, 0, 0.5], ["O", "4e", 0.1854, 0.0148, 0.2564], ["O", "4e", 0.2547, 0.7058, 0.0365], ["O", "4e", 0.3333, 0.2181, 0.0378]], "relaxed_in": "r²SCAN", "starting_structure": "a calculated one from the Alexandria database"}, "values": {"refractive_index_at_long_wavelengths": 2.33, "electronic_permittivity": 5.45, "refractive_index_at_589_nm": 2.49, "refractive_index_at_589_nm_by_polarisation": {"perpendicular to the bc plane": 2.48, "along c": 2.5, "along b": 2.5}, "birefringence_at_long_wavelengths": 0.014, "birefringence_at_589_nm": 0.021, "abbe_number": 9.9, "onset_of_direct_absorption_at_1_per_μm_eV": 3.43, "onset_above_band_gap_eV": 0.14, "onset_of_direct_absorption_at_10_per_μm_eV": 3.57, "direct_absorption_at_589_nm_per_μm": 0, "efficiency_of_an_ideal_solar_cell_0.5_μm_thick_by_direct_absorption_percent": 1.5}, "ground_state": {"method": "r²SCAN", "program": "dft", "energy_above_hull_meV_per_atom": 65, "magnetic_order": "none"}, "notes_on_the_results": {"notes": ["Every transition is moved up by 1.12 eV, which makes the least direct gap 3.38 eV, as in HSE06. The band gap in HSE06 is 3.30 eV, and without phonons nothing is absorbed between the two.", "The transition across r²SCAN's least direct gap, at a point near k = (0.34, 0.32, −0.32), is forbidden or nearly so: its Kane energy 2|p|²/m is under 0.01 eV. The first transition at that point whose mean Kane energy is 1 eV or more lies 2.75 eV higher.", "The polarisations' onsets lie close together: their spread, from where one reaches 1 per μm to where all do, is 0.03 eV.", "Up to 10 eV, the mean ε₂, smoothed by 0.1 eV, has peaks of 14 at 3.9 eV and 4.8 at 6.8 eV."]}, "run_times": {"this_property": ["HSE06 single point with band energies (20 atoms, 54 k-points, bands at 9 k-points): 28 s on 16 vCPUs (AMD EPYC).", "r²SCAN single point with independent-particle optics (20 atoms, 72 k-points, 163 bands, k·p interpolation between the k-points): 92 s on 4 vCPUs (AMD EPYC).", "r²SCAN single point with independent-particle optics (20 atoms, 72 k-points, 1 k-point for the optics, 57 empty bands): 25 s on 4 vCPUs (AMD EPYC).", "Together these used 15 vCPU-minutes."]}}